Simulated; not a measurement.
{"formula": "YZrSb", "space_group": "I4/mmm", "property": "surface energy and work function", "of": {"face": "(0 0 1)", "termination": "Y, with Sb at 0.74 Å beneath it as cut"}, "method": {"name": "r²SCAN+rVV10 on a slab", "program": "dft", "known_error": "In our r²SCAN tests, work functions were 0.2 eV too low on average and up to 0.7 (37 faces of 16 crystals), and five elements' mean surface energies within 21% of measurement; compounds' are untested."}, "notes": ["Those differ slightly, which adds to the error of any difference between the runs, and can by itself fail a check.", "The surface stress is rough: in our test on one face of a metal, it went from 0.8 to 1.9 N/m with the mesh and the thickness.", "The cut breaks 22.0 Y–Y (3.87 Å) and 11.0 Y–Sb (3.17 Å) bonds per nm², for the two new faces together.", "The slab is bare and stoichiometric. A learned potential (PET-OMat) chose its cut and starting positions, from which r²SCAN+rVV10 relaxed it. A reconstruction may have been missed, and no other thickness was tried.", "The values leave out spin–orbit coupling.", "The remaining notes are on the crystal's structure and ground state.", "A real form can lie above another if it is made at high pressure or temperature. DFT can also misrank two forms, as r²SCAN puts rutile above anatase, and hcp Co above bcc."], "caution": "The crystal's structure or ground state is in some doubt; see the notes after the results.", "values": {"surface_energy_J_per_m2": 1.05, "work_function_eV": 2.52, "tensile_surface_stress_averaged_over_directions_N_per_m": -0.6, "outer_atoms_move_out_from_slab_middle_A": {"Y": -0.18}}, "structure": {"cell": {"a": 4.261, "c": 16.618}, "sites": [["Y", "4e", 0, 0, 0.177], ["Zr", "4c", 0, 0.5, 0], ["Sb", "4e", 0, 0, 0.3676]], "relaxed_in": "r²SCAN+rVV10", "starting_structure": "a calculated one from the Materials Project", "slab": {"atoms": 12, "thickness_A": 16.6, "surface_cell": {"a": 4.26, "b": 4.26, "gamma": 90.0}}}, "ground_state": {"method": "r²SCAN+rVV10", "program": "dft", "energy_above_hull_meV_per_atom": 14, "magnetic_order": "ferromagnetic", "kind_of_order_is_decided_in_this_method": false}, "notes_on_the_results": {"notes": ["The slab loses the crystal's weak moments, of up to 0.08 μB, so its energy is counted from the crystal without them. A run of one of its faces passed through a lower state, so a slab with moments may be lower.", "The remaining notes are on the crystal's structure and ground state.", "The crystal lies 14 meV per atom above another structure of this formula, one from OQMD in space group P4/nmm.", "The magnetic order is undecided, since the lowest states are too close to rank with confidence. DFT often gives a metal weak moments that the real one lacks, so this one's may not be real."]}, "run_times": {"this_property": ["The learned potential PET-OMat, first guess at the structure, which DFT may not use (6 atoms): 8 s on 4 vCPUs (AMD EPYC).", "The learned potential PET-OMat, screening and relaxations of candidate slabs, 3 runs (at most 96 atoms): from 32 s (1 face) to 1.9 min (12 faces) on 16 vCPUs (AMD EPYC), summing to 3.4 min.", "r²SCAN+rVV10 relaxation in a fixed cell, 3 runs (spin-polarised, cell with vacuum): from 31 s (12 atoms, 81 k-points, 4 steps) to 2.4 min (24 atoms, 36 k-points, 5 steps) on 16 vCPUs (AMD EPYC), summing to 3.5 min.", "r²SCAN+rVV10 single point, 11 runs (spin-polarised): from 39 s (12 atoms, 169 k-points, cell with vacuum) to 8.8 min (48 atoms, 36 k-points, cell with vacuum) on 16 vCPUs, summing to 37 min.", "r²SCAN+rVV10 single point (6 atoms, 1,352 k-points): 38 s on 4 vCPUs (AMD EPYC).", "r²SCAN+rVV10 relaxation in a fixed cell, 2 runs (spin-polarised, cell with vacuum): 15 min (18 atoms, 45 k-points, 7 steps) and 41 min (48 atoms, 18 k-points, 5 steps) on 16 vCPUs (AMD EPYC).", "r²SCAN+rVV10 relaxation in a fixed cell, 2 runs (36 atoms, 27 k-points, spin-polarised, cell with vacuum): 65 min (6 steps) and 1.8 h (7 steps) on 32 vCPUs (AMD EPYC).", "r²SCAN+rVV10 relaxation in a fixed cell, with its SCF unconverged, 2 runs (36 atoms, 27 k-points, spin-polarised, cell with vacuum): 18 min and 51 min (1 step) on 16 vCPUs (AMD EPYC).", "Together these used 137 vCPU-hours.", "These runs were for 6 cuts of its faces together."]}}